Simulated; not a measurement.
{"formula": "BaCe2NiS5", "space_group": "I4/mcm", "property": "orbital make-up of the electronic states", "method": {"name": "r²SCAN, with Löwdin's projections of the states", "program": "our DFT code", "known_error": "In our tests on 61 crystals, our DFT code and VASP agreed within 0.05 eV on a centre and 1 point on a share nine times in ten, but another choice of orbitals often changes a share by 10 to 60% of itself, and typically moves a centre by 0.1 eV, or by 0.3 for an early metal's d and 0.7 for a metal's p."}, "notes": ["Our DFT code projects the states on free atoms' orbitals, made orthogonal by Löwdin's method, and our own script averages over energy, so counts and shares are approximate.", "A shell's centre is the mean energy of the middle 80% of its filled states, over all its element's atoms, and its marks are the means around their 10% and 90% points. Its count includes its share of the bonds, so a formally empty shell has one too.", "Energies are from the valence-band top, and states are counted down to −12 eV, or −17 for Ba 5p, Ce 5d and S 3p. A shell may have gaps between its marks, so its centre is a mean and needn't be a level. Weight in a distant band can pull a mark far out, and the centre too.", "The shares of the highest filled and the lowest empty state are means over any states that are degenerate with them. Those within 0.3 eV can differ, since a flatter band nearby can outweigh that state.", "The rest of the states lies in shells that aren't named, such as most elements' outer s, or in no orbital, as between the atoms. Most metals' empty p shells aren't projected on, so their neighbours' counts and shares take in part of that weight.", "The empty d shell of Ba is projected on for the shares, and not for the counts.", "The d shells of Ba and Ce are wide enough to take in part of the neighbours' states, so their weight in the filled states can be too high.", "These states are calculated without spin–orbit coupling, which would split Ba 5p and Ce 4f.", "The remaining notes are on the crystal's structure and ground state.", "r²SCAN leaves the 4f electron of trivalent Ce at the Fermi level, which can make an insulator a metal. A partly filled 4f shell has several states in r²SCAN, and a calculation can end in one that is up to 0.1 eV per atom above the lowest.", "Beside the open 4f shell of trivalent Ce, Eu or Yb, the gap in r²SCAN usually opens at the 4f levels, and was 4 to 8 times too narrow in our tests on five oxides.", "r²SCAN can choose the wrong magnetic order, or give one to a crystal that really has none."], "caution": "The crystal's structure or ground state is in some doubt; see the notes after the results.", "structure": {"cell": {"a": 7.855, "c": 13.516}, "sites": [["Ba", "4a", 0, 0, 0.25], ["Ce", "8h", 0.1624, 0.6624, 0], ["Ni", "4b", 0, 0.5, 0.25], ["S", "4c", 0, 0, 0], ["S", "16l", 0.1455, 0.6455, 0.3645]], "relaxed_in": "r²SCAN", "starting_structure": "a calculated one from the Alexandria database"}, "values": {"filled_shells": {"Ba 5p": {"electrons_per_atom": 6.0, "centre_eV": -13.27, "lower_mark_eV": -13.8, "upper_mark_eV": -12.4}, "Ce 5d": {"electrons_per_atom": 1.8, "centre_eV": null, "lower_mark_eV": null, "upper_mark_eV": -1.7}, "Ce 4f": {"electrons_per_atom": 1.2, "centre_eV": -0.36, "lower_mark_eV": -2.5, "upper_mark_eV": 0.0}, "Ni 3d": {"electrons_per_atom": 8.5, "centre_eV": -2.88, "lower_mark_eV": -4.9, "upper_mark_eV": -1.1}, "S 3p": {"electrons_per_atom": 4.8, "centre_eV": -3.16, "lower_mark_eV": -4.8, "upper_mark_eV": -1.5}}, "shares_within_0.3_eV_of_the_valence_band_top_percent": {"Ce 4f": 88, "Ni 3d": 6, "S 3p": 3, "Ce 5d": 2, "the rest": 1}, "shares_within_0.3_eV_of_the_conduction_band_bottom_percent": {"Ni 3d": 50, "S 3p": 21, "Ce 4f": 16, "Ce 5d": 6, "Ba 5d": 2, "the rest": 5}, "shares_of_the_highest_filled_state_percent": {"Ce 4f": 95, "S 3p": 2, "Ce 5d": 1, "Ni 3d": 1}, "shares_of_the_lowest_empty_state_percent": {"Ni 3d": 43, "Ce 4f": 27, "S 3p": 15, "Ce 5d": 9, "Ba 5d": 2, "the rest": 4}}, "ground_state": {"method": "r²SCAN", "program": "our DFT code", "energy_above_hull_meV_per_atom": 9, "magnetic_order": "antiferromagnetic"}, "notes_on_the_results": {"notes": ["Part of Ce 5d lies far down, among the s bands, which pull its lower mark down to −12.7 eV, and can pull its centre too, which comes out at −4.48 eV, so neither is given as a value.", "The highest energy at which Ba 5p holds most of the states is −13.28 eV, with no empty range between that and the next filled states.", "The remaining notes are on the crystal's structure and ground state.", "In its magnetic order, a distortion strains the crystal by up to 0.6% and shifts atoms by up to 0.07 Å, which is averaged out in the structure that is given."]}, "run_times": {"this_property": ["Our DFT code, r²SCAN single point with density of states, 2 runs (36 atoms, 48 k-points, 196-point k-mesh for the density of states, spin-polarised): 24 to 34 min each on 16 vCPUs.", "Of these, the runs added for the analysis of the shells (methods run: r²SCAN) used 9.1 vCPU-hours.", "Of these, the runs added for the analysis of the band edges (methods run: r²SCAN) used 6.4 vCPU-hours.", "A calculation may also rest on runs that weren't added for it."]}}